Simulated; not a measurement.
{"subject": "Diffusion of one Ta adatom at a B step (with a triangular microfacet) of Os(0001)", "series": ["Adatoms at a B step (with a triangular microfacet) of Os(0001), in which the adatom changes", "Ta adatoms at a B step (with a triangular microfacet) of metals' close-packed faces, in which the substrate's metal changes"], "substrate": "The cell has Os₁₀₈ and one adatom, in 8.19 × 19.40 Å at 90°, and is 24.8 Å high. It was cut from the hcp crystal (a = 2.731 Å in r²SCAN+rVV10, and r²SCAN+rVV10's c/a of 1.578), with close-packed rows along x, and its lowest 54 atoms are held. The slab is the vicinal (1 0 -1 8) face, whose straight steps have no kinks and lie only four or five rows apart. The clean slab was relaxed in each semilocal method, also from one random shake, which found nothing lower by over 0.02 eV. No other reconstruction was tried, whatever the real face does.", "method": {"r²SCAN+rVV10": "Plane-wave PAW in the DFT code, with a cutoff of 570 eV (the middle of a smooth one), 4 × 2 k-points shifted off Γ, Gaussian smearing of 0.15 eV extrapolated to zero, and a dipole correction. Sites and saddles were run without spin, unless a test of each found a lower magnetic state. Each site and saddle is converged to 0.03 eV/Å on DFT's own forces, and each saddle's DFT curvature along its path is negative or nearly zero, unless a doubt says otherwise. Forces had an SCF tolerance of 1e-6 eV an atom, which is looser than the default. Each energy had the default, and the program's search for lower electronic states.", "PBEsol": "Converged in the same way at its own lattice constant (-0.1%), with a cutoff of 420 eV. Its points began at r²SCAN+rVV10's, and it had no search of its own for other sites or paths.", "RPBE": "Converged in the same way at its own lattice constant (+1.2%), with a cutoff of 420 eV. Its points began at r²SCAN+rVV10's, and it had no search of its own for other sites or paths.", "search": "The learned potential PET-MAD-S v1.6.0, corrected to this case's 36 r²SCAN+rVV10 points, proposed the structures. From 19 unlike places it found 8 sites and traced 5 paths between sites, and 1 exchange with one surface atom, of which DFT followed the lowest if it came within about 0.6 eV of the hops. Every energy here is DFT's, but which sites a saddle joins, and the stability of each point in other directions, rest on that corrected potential.", "left_out": "The energies have no zero-point or thermal part, and no spin–orbit coupling. The cell is neutral, and the surface has no defects but those named."}, "known_errors": ["Against 5 measured barriers along steps, r²SCAN+rVV10's median error is 35% (0.27 eV), and against 10 measured Ehrlich–Schwoebel barriers it is 0.15 eV (120% of their mean size), with 0.68 eV the worst. PBEsol's are 39% and 136%, and RPBE's 30% and 98%. Always guessing the median measured value would err by 18% and 0.05 eV (44%), so both miss our marks. It was noticed afterwards that one measured descent probably counts from a trap at the step's brink. Counted so, r²SCAN+rVV10's median error falls to 0.10 eV (85%), which still misses. Real steps have kinks, at which descent can be easier. On flat faces, mostly of metals, r²SCAN+rVV10's barriers have a median error of 26% against 87 measurements, which misses our mark of 20%.", "Against 26 measured adsorption energies of metal atoms, nearly all on metals, r²SCAN+rVV10's median error is 26% (0.53 eV; always guessing the measured median gives 15%), and it binds too strongly in 21. That misses our mark of 10%.", "A harder search from other starts, begun on another potential, was made for 7 random cases of this sort (1 slower one had not ended, and may do worse). It changed none of 27 barriers by over 0.03 eV, and 1 more had a value in only one of the searches. Rearranged structures are only met by chance, and it met one over 0.1 eV below the usual search's lowest in none of those cases.", "In 4 random cases at steps, one more layer with a finer k-mesh and more vacuum changed barriers by a mean of 0.02 eV (4% of their mean size) and at most 0.05 eV, and adsorption energies by a mean of 0.01 eV (1% or less of their mean size) and at most 0.01 eV. It changed one case's Ehrlich–Schwoebel barriers by more, from +0.09 to -0.06 eV by a hop, and from -0.07 to -0.16 by exchange. Wider terraces weren't tried. "], "meanings": "An adsorption energy is from the clean slab and the free atom, and is negative where the atom binds. The terrace's hop runs along the step, between the first and second rows behind the edge's own. A barrier for descending counts from the lowest site at the brink, or from the terrace's if the brink has none. An Ehrlich–Schwoebel barrier is the descent's saddle less that of the terrace's hop. In an exchange the adatom takes the place of an atom of the edge, and pushes it out to the step's foot. Exchange on the terrace and along the foot isn't covered, though on some (100) faces it is the terrace's easier move.", "energies_eV": {"barrier for hopping on the terrace": {"r²SCAN+rVV10": 0.638, "PBEsol": 0.628, "RPBE": 0.598}, "barrier for hopping along the step's foot": {"r²SCAN+rVV10": 0.945, "PBEsol": 0.899, "RPBE": 0.856}, "barrier for descending by a hop": {"r²SCAN+rVV10": 1.219, "PBEsol": 1.166, "RPBE": 1.054}, "barrier for descending by exchange": {"r²SCAN+rVV10": 1.109, "PBEsol": 1.159, "RPBE": 1.071}, "adsorption energy at the step's foot": {"r²SCAN+rVV10": -8.836, "PBEsol": -9.394, "RPBE": -7.85}}, "agreement_between_methods": ["The barrier for hopping along the step's foot spans 0.089 eV among these 3 methods, or 10% of their mean size.", "The adsorption energy at the step's foot spans 1.544 eV among these 3 methods, or 18% of their mean size.", "Of descent by a hop and descent by exchange, descent by exchange is lower in r²SCAN+rVV10, while the two lie within 0.02 eV in PBEsol and RPBE.", "They agree on the sign of each energy that more than one of them gives."], "rates_per_second": {"about": "At 25, 100, 250 and 400 °C, for crossing one copy of that saddle from the site that its barrier counts from, by transition-state theory with no tunnelling or recrossing. Every method takes r²SCAN+rVV10's prefactors, which treat the adatom alone, on a held slab, as a quantum harmonic oscillator. The prefactors haven't been checked against measurements, and an error of 0.1 eV in a barrier changes a rate 49-fold at 25 °C and 5.6-fold at 400 °C.", "hopping on the terrace": {"prefactor": "2.3e12, 2.3e12, 2.3e12, 2.3e12 (from vibrations of 2.8, 2.9 and 6.0 THz at the site, and 3.6 and 5.9 THz across the saddle)", "r²SCAN+rVV10": "3.7e1, 5.5e3, 1.6e6, 3.8e7", "PBEsol": "5.5e1, 7.5e3, 2.0e6, 4.5e7", "RPBE": "1.8e2, 1.9e4, 3.9e6, 7.6e7", "fastest_over_slowest": "4.7, 3.5, 2.4, 2"}, "hopping along the step's foot": {"prefactor": "1.9e12, 1.9e12, 1.9e12, 1.9e12 (from vibrations of 2.4, 3.1 and 5.2 THz at the site, and 4.4 and 4.6 THz across the saddle)", "r²SCAN+rVV10": "2.0e-4, 3.3e-1, 1.5e3, 1.6e5", "PBEsol": "1.2e-3, 1.4e0, 4.1e3, 3.5e5", "RPBE": "6.4e-3, 5.2e0, 1.1e4, 7.4e5", "fastest_over_slowest": "32, 16, 7.2, 4.6"}, "descending by a hop": {"prefactor": "2.4e12, 2.4e12, 2.4e12, 2.4e12 (from vibrations of 2.7, 2.9 and 6.0 THz at the site, and 3.3 and 5.8 THz across the saddle)", "r²SCAN+rVV10": "5.9e-9, 8.2e-5, 4.3e0, 1.8e3", "PBEsol": "4.7e-8, 4.3e-4, 1.4e1, 4.4e3", "RPBE": "3.7e-6, 1.4e-2, 1.7e2, 3.1e4", "fastest_over_slowest": "6.2e2, 1.7e2, 39, 17"}, "descending by exchange": {"prefactor": "2.3e12, 2.3e12, 2.3e12, 2.3e12 (assumed to be that for hopping on the terrace, so these rates may be tenfold off or more)", "r²SCAN+rVV10": "4.1e-7, 2.4e-3, 4.7e1, 1.1e4", "PBEsol": "5.9e-8, 5.1e-4, 1.6e1, 4.8e3", "RPBE": "1.8e-6, 7.8e-3, 1.1e2, 2.2e4", "fastest_over_slowest": "31, 15, 7, 4.6"}}, "sites_and_saddles_in_r²SCAN+rVV10": {"terrace site": {"nearest_neighbours_A": "2 Os at 2.44, 1 Os at 2.48", "distance_beyond_the_edge's_row_A": -3.83, "height_over_the_edge's_row_A": 1.9, "most_displaced_atom_of_the_slab": "Os, by 0.12 Å", "adatom's_Bader_charge_e": 0.96, "adatom's_Hirshfeld_moment_muB": 0.0, "change_in_the_work_function_eV": -0.63, "atoms_around_the_adatom_A": "Ta 0.00 0.00 0.00; Os -1.43 -0.39 -1.94; Os 1.43 -0.39 -1.94; Os 0.00 2.06 -1.39; Os 0.00 -2.65 -2.51; Os -2.75 2.00 -1.48; Os 2.76 2.00 -1.48; Os 0.00 0.91 -3.86"}, "saddle on the terrace": {"energy_over_the_terrace_site_eV": 0.638, "nearest_neighbours_A": "1 Os at 2.36, 1 Os at 2.39, 1 Os at 2.77", "distance_beyond_the_edge's_row_A": -3.32, "height_over_the_edge's_row_A": 1.89, "most_displaced_atom_of_the_slab": "Os, by 0.14 Å", "adatom's_Bader_charge_e": 0.94, "adatom's_Hirshfeld_moment_muB": 0.0, "change_in_the_work_function_eV": -0.64, "adatom's_rough_share_of_the_motion_along_the_path": 0.91, "atoms_around_the_adatom_A": "Ta 0.00 0.00 0.00; Os 0.57 -0.94 -2.09; Os -0.93 1.59 -1.53; Os 1.83 1.47 -1.47; Os -2.23 -0.86 -2.05; Os 0.48 3.71 -1.11; Os 3.26 -0.85 -2.10; Os -0.87 0.41 -3.96; Os -0.87 -3.15 -2.63"}, "site at the brink": {"energy_over_the_terrace_site_eV": 0.218, "nearest_neighbours_A": "1 Os at 2.44, 2 Os at 2.45", "distance_beyond_the_edge's_row_A": -1.45, "height_over_the_edge's_row_A": 1.89, "most_displaced_atom_of_the_slab": "Os, by 0.13 Å", "adatom's_Bader_charge_e": 0.93, "adatom's_Hirshfeld_moment_muB": 0.0, "change_in_the_work_function_eV": -0.63, "atoms_around_the_adatom_A": "Ta 0.00 0.00 0.00; Os 0.00 1.91 -1.52; Os 1.45 -0.42 -1.94; Os -1.45 -0.42 -1.94; Os -2.76 1.84 -1.51; Os 2.76 1.84 -1.51; Os 0.00 -2.69 -2.51; Os 0.00 0.87 -3.86"}, "saddle of the descent by a hop": {"energy_over_the_terrace_site_eV": 1.437, "nearest_neighbours_A": "2 Os at 2.34", "distance_beyond_the_edge's_row_A": 0.83, "height_over_the_edge's_row_A": 1.73, "most_displaced_atom_of_the_slab": "Os, by 0.10 Å", "adatom's_Bader_charge_e": 0.76, "adatom's_Hirshfeld_moment_muB": 0.0, "change_in_the_work_function_eV": -0.63, "adatom's_rough_share_of_the_motion_along_the_path": 0.98, "atoms_around_the_adatom_A": "Ta 0.00 0.00 0.00; Os 1.43 -0.42 -1.80; Os -1.43 -0.42 -1.80; Os 0.00 -2.61 -2.33; Os 0.00 1.00 -3.62; Os 2.76 -2.64 -2.37; Os -2.76 -2.64 -2.37; Os 4.10 -0.42 -1.89"}, "saddle of the descent by exchange": {"energy_over_the_terrace_site_eV": 1.327, "nearest_neighbours_A": "1 Os at 2.37, 1 Os at 2.49, 1 Os at 2.57", "distance_beyond_the_edge's_row_A": -0.67, "height_over_the_edge's_row_A": 1.35, "most_displaced_atom_of_the_slab": "Os, by 1.32 Å, with its neighbours 1 Ta at 2.37, 1 Os at 2.48 Å", "adatom's_Bader_charge_e": 1.08, "adatom's_Hirshfeld_moment_muB": -0.06, "cell's_moment_muB": 1.17, "change_in_the_work_function_eV": -0.45, "adatom's_rough_share_of_the_motion_along_the_path": 0.36, "atoms_around_the_adatom_A": "Ta 0.00 0.00 0.00; Os -0.41 2.19 -0.80; Os 1.34 -1.31 -1.64; Os -1.54 -1.27 -1.62; Os 2.64 0.95 -1.11; Os -2.83 1.03 -1.14; Os -0.11 0.01 -3.50; Os 1.21 2.37 -2.88; Os -1.51 2.38 -3.01; Os -0.11 -3.54 -2.17"}, "site at the step's foot": {"nearest_neighbours_A": "1 Os at 2.47, 2 Os at 2.60, 2 Os at 2.74", "distance_beyond_the_edge's_row_A": 2.39, "height_over_the_edge's_row_A": -0.08, "most_displaced_atom_of_the_slab": "Os, by 0.09 Å", "adatom's_Bader_charge_e": 1.1, "adatom's_Hirshfeld_moment_muB": 0.0, "change_in_the_work_function_eV": -0.25, "atoms_around_the_adatom_A": "Ta 0.00 0.00 0.00; Os 0.00 -0.99 -2.26; Os 1.40 1.35 -1.73; Os -1.40 1.35 -1.73; Os 1.39 -2.32 -0.41; Os -1.39 -2.32 -0.41; Os 2.75 -0.94 -2.18; Os -2.75 -0.94 -2.18; Os 0.00 3.69 -1.27; Os 0.00 1.05 -4.00"}, "saddle along the step's foot": {"energy_over_the_terrace_site_eV": 0.054, "nearest_neighbours_A": "2 Os at 2.41, 2 Os at 2.76", "distance_beyond_the_edge's_row_A": 2.3, "height_over_the_edge's_row_A": 0.03, "most_displaced_atom_of_the_slab": "Os, by 0.14 Å", "adatom's_Bader_charge_e": 1.08, "adatom's_Hirshfeld_moment_muB": 0.0, "change_in_the_work_function_eV": -0.32, "adatom's_rough_share_of_the_motion_along_the_path": 0.96, "atoms_around_the_adatom_A": "Ta 0.00 0.00 0.00; Os 0.00 -2.36 -0.48; Os 0.00 1.51 -1.88; Os -1.38 -0.84 -2.24; Os 1.38 -0.84 -2.24; Os -2.75 -2.25 -0.50; Os 2.75 -2.25 -0.50; Os 2.74 1.47 -1.86; Os -2.74 1.47 -1.86"}}, "clean_surface": {"work_function_eV": {"r²SCAN+rVV10": 5.12, "PBEsol": 5.12, "RPBE": 4.86}}, "free_atom": {"moment_muB": {"r²SCAN+rVV10": 3.0, "PBEsol": 3.0, "RPBE": 3.0}}, "run_times": ["r²SCAN+rVV10 relaxation of a bulk metal in the DFT code (2 atoms): 18 s on 8 vCPUs (AMD EPYC).", "r²SCAN+rVV10 relaxation of a clean slab (108 atoms): 79 s on one H100.", "search for sites and paths on the learned potential PET-MAD-S v1.6.0 (109 atoms): 388 s on 8 vCPUs (AMD EPYC).", "r²SCAN+rVV10 single points that steer the search in the DFT code, 6 runs (109 atoms): 33 to 61 s each on one H100.", "search for sites and paths on the learned potential PET-MAD-S v1.6.0, corrected to the DFT points so far, 2 runs (109 atoms): 469 to 672 s each on 8 vCPUs (AMD EPYC, Intel Xeon).", "r²SCAN+rVV10 points that settle a minimum, and its search for lower states, in the DFT code, 3 runs (109 atoms): 94 to 125 s each on one H100.", "r²SCAN+rVV10 points that settle a saddle, and its search for lower states, in the DFT code, 4 runs (109 atoms): 123 to 385 s each on one H100.", "r²SCAN+rVV10 single point of a clean slab, with the search for lower states, in the DFT code (108 atoms): 69 s on one H100.", "r²SCAN+rVV10 states of a free atom in the DFT code (1 atoms): 64 s on 8 vCPUs (AMD EPYC).", "r²SCAN+rVV10 single points for the adatom's vibrations in the DFT code, 6 runs (109 atoms): 38 to 46 s each on one H100.", "PBEsol relaxation of a bulk metal in the DFT code (2 atoms): 9 s on 8 vCPUs (AMD EPYC).", "PBEsol relaxation of a clean slab, 2 runs (108 atoms): 11 to 28 s each on one H100.", "PBEsol single point of a clean slab, with the search for lower states, in the DFT code (108 atoms): 27 s on one H100.", "PBEsol states of a free atom in the DFT code (1 atoms): 16 s on 8 vCPUs (AMD EPYC).", "PBEsol points that settle a minimum, and its search for lower states, in the DFT code, 3 runs (109 atoms): 38 to 50 s each on one H100.", "PBEsol points that settle a saddle, and its search for lower states, in the DFT code, 4 runs (109 atoms): 38 to 74 s each on one H100.", "RPBE relaxation of a bulk metal in the DFT code (2 atoms): 9 s on 8 vCPUs (AMD EPYC).", "RPBE relaxation of a clean slab, 2 runs (108 atoms): 10 to 28 s each on one H100.", "RPBE single point of a clean slab, with the search for lower states, in the DFT code (108 atoms): 32 s on one H100.", "RPBE states of a free atom in the DFT code (1 atoms): 17 s on 8 vCPUs (AMD EPYC).", "RPBE points that settle a minimum, and its search for lower states, in the DFT code, 3 runs (109 atoms): 42 to 49 s each on one H100.", "RPBE points that settle a saddle, and its search for lower states, in the DFT code, 4 runs (109 atoms): 50 to 88 s each on one H100."]}